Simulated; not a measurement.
{"formula": "NaMnO2", "space_group": "C2/m", "property": "electronic permittivity and Born charges", "method": {"name": "HSE06 perturbation theory, with the ions held, on the structure from r²SCAN+U (U = 1.7 eV on Mn), in its magnetic order and averaged over that order's domains", "program": "dft", "known_error": "In our tests of HSE06 on 15 magnetic insulators, beside four in which it gave no value or didn't finish, the electronic permittivity was typically 6% from the measured one, and no crystal's mean error was much over 10%, except in two compounds of Eu, whose values were 20 and 51% too high."}, "notes": ["The indices and the reflectance, at normal incidence, hold well below the gap and above the vibrations, and the polarisability is by Clausius and Mossotti's relation. A single permittivity is a mean over directions, and the single index and the reflectance follow from the mean electronic permittivity. The principal indices are listed lowest first, and the birefringence is their spread.", "Tensors have x along a and y in the plane of a and b, and a Born tensor is that of the atom at its site's listed position, with a row for each direction of the field.", "The structure's stability wasn't tested in HSE06.", "The remaining notes are on the crystal's structure and ground state.", "In our tests on oxides, the gap in r²SCAN with a U missed measured ones by 0.5 eV on average, and was about as often too wide as too narrow.", "r²SCAN+U can choose the wrong magnetic order, or give one to a crystal that really has none."], "values": {"electronic_permittivity": 3.88, "refractive_index": 1.97, "principal_refractive_indices": [1.713, 1.921, 2.237], "birefringence": 0.524, "reflectance_below_the_gap": 0.106, "electronic_polarisability_Å3_per_formula_unit": 5.04, "electronic_permittivity_tensor": [[3.62, 0, 0.21], [0, 5.0, 0], [0.21, 0, 3.0]], "born_charges_e": [{"site": "Na", "mean": 1.15, "tensor": [[1.0, 0, 0.12], [0, 0.97, 0], [0.02, 0, 1.47]]}, {"site": "Mn", "mean": 2.9, "tensor": [[2.75, 0, 0.09], [0, 4.5, 0], [0.21, 0, 1.44]]}, {"site": "O", "mean": -2.02, "tensor": [[-1.87, 0, -0.1], [0, -2.74, 0], [-0.11, 0, -1.46]]}]}, "structure": {"cell": {"a": 5.675, "b": 2.867, "c": 5.774, "beta": 113.26}, "sites": [["Na", "2a", 0, 0, 0], ["Mn", "2d", 0, 0.5, 0.5], ["O", "4i", 0.2059, 0, 0.7061]], "relaxed_in": "r²SCAN+U (U = 1.7 eV on Mn)", "starting_structure": "a measured one from the Crystallography Open Database"}, "ground_state": {"method": "r²SCAN+U", "program": "dft", "energy_above_hull_meV_per_atom": 0, "magnetic_order": "antiferromagnetic"}, "run_times": {"this_property": ["HSE06 single point (8 atoms, 54 k-points, spin-polarised): 76 s on 16 vCPUs (AMD EPYC).", "HSE06 DFPT permittivity and Born charges with their ground state (8 atoms, 54 k-points, further k-points of its own for the field's response, spin-polarised): 2.0 min on 16 vCPUs (AMD EPYC).", "Together these used 53 vCPU-minutes."]}}